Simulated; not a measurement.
{"formula": "Au6ZnAl", "space_group": "P-6m2", "property": "Mössbauer parameters", "of": {"nucleus": "197Au"}, "method": {"name": "r²SCAN", "program": "dft", "known_error": "Those of linear gold(I) were 11 to 38% too small, and those of square-planar gold(III) up to 1.9 mm/s off, most of all where the measured one is near zero."}, "notes": ["Spin–orbit coupling is left out, which can move the gradients at and beside Au. In our tests it moved some heavy elements' by next to nothing, and Bi's in Bi₂Se₃ by over half.", "Where the asymmetry is near 1, the signs and Vzz's axis say little."], "structure": {"cell": {"a": 5.73, "c": 4.692}, "sites": [["Au", "3j", 0.4967, 0.5033, 0], ["Au", "3k", 0.836, 0.164, 0.5], ["Zn", "1a", 0, 0, 0], ["Al", "1d", "1/3", "2/3", 0.5]], "relaxed_in": "r²SCAN", "starting_structure": "a calculated one from the Open Quantum Materials Database"}, "values": {"sites": {"Au1": {"isomer_shift_mm_per_s": null, "quadrupole_splitting_mm_per_s": -0.83, "Vzz_1e21_V_per_m2": -7.04, "asymmetry": 0.82, "Vzz_axis": "at right angles to c"}, "Au2": {"isomer_shift_mm_per_s": null, "quadrupole_splitting_mm_per_s": -0.73, "Vzz_1e21_V_per_m2": -6.9, "asymmetry": 0.13, "Vzz_axis": "at right angles to c"}}}, "ground_state": {"method": "r²SCAN", "program": "dft", "energy_above_hull_meV_per_atom": 40, "magnetic_order": "none"}, "notes_on_the_results": {"notes": ["The parameters are for atoms at rest. Velocities are for the γ ray of 77.3 keV. The splitting has the sign of eQVzz, for the ground level's tabulated quadrupole moment Q of +547 mb (Stone, IAEA, INDC(NDS)-0833, 2021). A site's number counts its element's sites in the structure's order.", "At Au1 the isomer shift comes out as +0.40 mm/s.", "At Au2 the isomer shift comes out as +0.37 mm/s.", "By Löwdin's projections in the DFT code, Au1's d orbitals hold 9.73 electrons, and dxy + dx²−y² − (dxz + dyz)/2 − dz² is +0.01, with z along the axis of Vzz; Au2's d orbitals hold 9.73 electrons, and dxy + dx²−y² − (dxz + dyz)/2 − dz² is −0.01, with z along the axis of Vzz. These counts move charge from anions to cations, so they compare only between sites with like neighbours, and to about 0.03 electron. A positive imbalance makes Vzz more positive, but uneven p orbitals, which aren't counted, often outweigh it.", "The isomer shift is against a source in Pt, from the density at the nucleus by a straight line that is fitted to the measured shifts of 12 sites. It misses those by nearly a fifth of their range, so the shift isn't given as a value."]}, "run_times": {"this_property": ["r²SCAN single point with electric field gradients (8 atoms, 3,528 k-points): 2.1 min on 4 vCPUs (Intel Xeon).", "r²SCAN single point with electric field gradients on a coarser k-mesh as a check (8 atoms, 1,694 k-points): 60 s on 4 vCPUs (Intel Xeon).", "r²SCAN single point (8 atoms, 891 k-points): 20 s on 4 vCPUs (AMD EPYC).", "Together these used 14 vCPU-minutes."]}}